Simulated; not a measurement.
{"formula": "Fr2PuTe3", "space_group": "C2/m", "property": "magnetic ground state among collinear orders", "method": {"name": "r²SCAN+rVV10", "program": "dft", "known_error": "On compounds of Ce, Yb and the actinides in our tests, it told rightly whether a magnet has a net moment or is an antiferromagnet in 29 of 41, and gave moments to 30 of 43 that have no magnetic order."}, "notes": ["The moments are spins alone, and a site's is that within a sphere whose radius is about 0.4 of its atom's shortest bond.", "A label such as Te1 counts that element's sites, in the structure's order.", "The values with spin–orbit coupling rest on a further run, with no atom moved and the spins started along c. All the others leave it out. A small change in an actinide's spin doesn't show that the coupling matters little.", "Nearly all the compounds of Fr from which the hull is built are copies of like elements' compounds, so a missing competing phase is likelier than usual.", "A partly filled 5f shell has several states in r²SCAN, and a calculation can end in one that is up to 0.1 eV per atom above the lowest, with another gap and another ranking of the magnetic orders.", "The moments on plutonium are the spins alone, without the orbital moment, which opposes the spin and is usually as large or larger. The real moments on plutonium, and their order, may be quite different, or they may vanish. With five 5f electrons plutonium's real moment is about 1 μB at most, and with six it is zero, so a larger spin here doesn't mean a larger real moment.", "The ground state's band edges weren't searched for again with spin–orbit coupling, so its gap with that may be too wide. The ground state's two gaps alone don't show whether spin–orbit coupling has inverted the bands."], "caution": "Some of these results are doubtful; see the notes after them.", "values": {"magnetic_order": "antiferromagnetic", "kind_of_order_is_decided_in_this_method": true, "net_moment_μB_per_formula_unit": 0.0, "site_moments_μB": {"Pu": [4.61, -4.61], "Te1": [0.16, -0.16], "Te2": [0.18, -0.18]}, "with_spin_orbit": {"sizes_of_spin_moments_μB": {"Pu": 4.4, "Te": 0.14}}, "without_it_on_the_same_k_points": {"sizes_of_spin_moments_μB": {"Pu": 4.61, "Te": 0.17}}, "list_of_orders": [{"order": "the ground state's order (spins opposed in none of the Pu–Pu pairs at 4.81 Å, none at 4.94 Å and all at 9.30 Å)", "energy_meV_per_magnetic_atom": -92}, {"order": "spins opposed in none of the Pu–Pu pairs at 4.81 Å, all at 4.94 Å and none at 9.30 Å", "energy_meV_per_magnetic_atom": -81}, {"order": "spins opposed in half of the Pu–Pu pairs at 4.81 Å, none at 4.94 Å and half at 9.30 Å", "energy_meV_per_magnetic_atom": -76}, {"order": "spins opposed in none of the Pu–Pu pairs at 4.81 Å, all at 4.94 Å and all at 9.30 Å", "energy_meV_per_magnetic_atom": -68}, {"order": "spins opposed in all of the Pu–Pu pairs at 4.81 Å, none at 4.94 Å and none at 9.30 Å", "energy_meV_per_magnetic_atom": -61}, {"order": "parallel spins", "energy_meV_per_magnetic_atom": 0}]}, "structure": {"cell": {"a": 8.376, "b": 14.602, "c": 9.357, "beta": 107.95}, "sites": [["Fr", "2a", 0, 0, 0], ["Fr", "2d", 0, 0.5, 0.5], ["Fr", "4g", 0, 0.3571, 0], ["Pu", "4h", 0, 0.1692, 0.5], ["Te", "4i", 0.1708, 0, 0.6845], ["Te", "8j", 0.235, 0.1974, 0.3019]], "relaxed_in": "r²SCAN+rVV10", "starting_structure": "a guess, made by putting other elements into a structure that a learned potential had relaxed, and scaling its cell"}, "ground_state": {"method": "r²SCAN+rVV10", "program": "dft", "energy_above_hull_meV_per_atom": 101}, "notes_on_the_results": {"notes": ["By their coarse meshes of k-points, the list's energies can be several meV off.", "Spins are parallel out to 8.42 Å, and opposed in all of the Pu–Pu pairs at 9.30 Å and in all at 9.36 Å. The spins form alternating (001) layers, 8.9 Å apart.", "This is the lowest state found from ten collinear starts. The list's distances and energies, per Pu, are from rougher runs with fewer k-points, on the structure relaxed from parallel spins. With the two compared states relaxed and with the full k-points, this state lies 6.1 meV per Pu below parallel spins. The list leaves out further states, from −68 up.", "The list's differences are far larger than the final runs', so its states probably have other fillings of the orbitals, and those differences aren't couplings of the spins.", "In r²SCAN+rVV10, a gap as narrow as this crystal's is often half the real one, or less."]}}